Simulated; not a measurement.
{"formula": "K3BP2", "space_group": "C2/c", "property": "lattice thermal conductivity", "of": {"temperature_K": 300}, "method": {"name": "the phonons' Boltzmann equation with three-phonon, four-phonon and isotope scattering, and wave-like tunnelling between branches, on forces from r²SCAN+rVV10", "program": "The DFT code, phono3py 4.13 and FourPhonon 1.3, with our own scripts for the force constants", "known_error": "In our test of r²SCAN near 300 K on 7 crystals with such strongly damped phonons, it was typically a factor of 1.4 from the measured value, and mostly too low."}, "notes": ["The conductivity is a mean over directions, for the perfect lattice as it is at 0 K, whether or not that survives to this temperature.", "The force constants were fitted to the forces in 118 randomly displaced supercells, with Born charges found by perturbation theory with r²SCAN.", "The strongest bonds set the cubic forces' share, which says little of a loosely held atom.", "The carriers' medians are weighted by the heat that each mode carries, and that of the free path needn't be the product of the other two. These medians follow whichever modes still carry the heat, so more scattering can raise them.", "Branches are counted from the lowest at each wavevector.", "The phonons' mesh has 686 wavevectors, and a listed mode's share of the heat is that of all its equivalent wavevectors together. The modes nearest Γ also stand for the longer waves that the mesh misses, so their shares, and those of the lowest frequencies, depend on the mesh. The four-phonon rates are sampled at random, so the lifetime and share of a mode that is scattered mostly that way can be far off.", "Tunnelling between branches is in the conductivity, and is left out of the shares of the heat and of the medians.", "An element's sites are numbered in the order in which the structure lists them.", "Wavevectors q are in the reciprocal axes of the conventional cell.", "The remaining notes are on the crystal's structure and ground state.", "The gap in r²SCAN+rVV10 is typically 20 to 30% too narrow, by our tests."], "caution": "Some of these results are doubtful; see the notes after them.", "structure": {"cell": {"a": 9.245, "b": 8.787, "c": 8.996, "beta": 111.52}, "sites": [["K", "4e", 0, 0.152, 0.25], ["K", "8f", 0.2049, 0.4492, 0.9829], ["B", "4e", 0, 0.7826, 0.25], ["P", "8f", 0.1279, 0.2217, 0.6443]], "relaxed_in": "r²SCAN+rVV10", "starting_structure": "a measured one from the Crystallography Open Database"}, "values": {"conductivity_W_per_m_K": 1.1, "conductivity_by_axis_W_per_m_K": {"a": 1.2, "b": 0.86, "c": 1.3}, "principal_conductivities_W_per_m_K": [0.86, 1.1, 1.3], "isotopically_pure_conductivity_W_per_m_K": 1.1, "conductivity_in_100_nm_grains_W_per_m_K": 0.95, "conductivity_by_axis_within_one_100_nm_grain_W_per_m_K": {"a": 1.0, "b": 0.76, "c": 1.1}, "frequency_below_which_heat_is_carried_in_100_nm_grains_cm-1": {"50%": 48, "90%": 116}, "percent_of_heat_by_the_lowest_three_branches_in_100_nm_grains": 65, "lattice_thermal_diffusivity_mm2_per_s": 0.85, "isochoric_heat_capacity_MJ_per_m3_K": 1.29, "heat_carriers": {"median_free_path_nm": 11, "median_speed_km_per_s": 2.5, "median_lifetime_ps": 3.6, "percent_of_heat_capacity_that_carries_half_the_heat": 0.91}, "frequency_below_which_heat_is_carried_cm-1": {"50%": 41, "90%": 108}, "percent_of_heat_by_frequency_cm-1": {"0 to 20": 16, "20 to 40": 33, "40 to 60": 21, "60 to 80": 10, "80 to 100": 8, "100 to 120": 5, "120 to 140": 4, "over 140": 4}, "percent_of_heat_by_branch": {"1": 18, "2": 29, "3": 24, "4": 4, "5": 3, "6": 2, "7 to 36": 21}, "modes_that_carry_the_most_heat": [{"branch": 2, "at": "q = (0, 0, 1/7)", "equivalent_wavevectors": 2, "frequency_cm-1": 15, "speed_km_per_s": 3.8, "lifetime_ps": 37, "percent_of_heat": 4.0}, {"branch": 3, "at": "q = (1/7, 0, −1/7)", "equivalent_wavevectors": 2, "frequency_cm-1": 34, "speed_km_per_s": 5.2, "lifetime_ps": 12, "percent_of_heat": 2.6}, {"branch": 2, "at": "q = (1/7, 0, 0)", "equivalent_wavevectors": 2, "frequency_cm-1": 18, "speed_km_per_s": 3.2, "lifetime_ps": 27, "percent_of_heat": 2.0}, {"branch": 1, "at": "q = (0, 1/7, 1/7)", "equivalent_wavevectors": 4, "frequency_cm-1": 18, "speed_km_per_s": 3.2, "lifetime_ps": 14, "percent_of_heat": 2.0}, {"branch": 2, "at": "q = (1/7, 1/7, 0)", "equivalent_wavevectors": 4, "frequency_cm-1": 21, "speed_km_per_s": 3.6, "lifetime_ps": 11, "percent_of_heat": 1.9}, {"branch": 3, "at": "q = (1/7, 1/7, 0)", "equivalent_wavevectors": 4, "frequency_cm-1": 32, "speed_km_per_s": 4.2, "lifetime_ps": 8.0, "percent_of_heat": 1.9}, {"branch": 3, "at": "q = (0, 1/7, 1/7)", "equivalent_wavevectors": 4, "frequency_cm-1": 35, "speed_km_per_s": 4.4, "lifetime_ps": 6.7, "percent_of_heat": 1.7}, {"branch": 3, "at": "q = (1/7, 1/7, −1/7)", "equivalent_wavevectors": 4, "frequency_cm-1": 36, "speed_km_per_s": 4.6, "lifetime_ps": 6.1, "percent_of_heat": 1.7}], "heat_capacity_weighted_anharmonic_linewidth_percent_of_frequency": 4.7, "cubic_forces_at_classical_thermal_displacements_percent_of_harmonic": 23, "four_phonon_percent_of_heat_carrying_phonons_scattering": 18, "tunnelling_percent_of_conductivity": 24}, "ground_state": {"method": "r²SCAN+rVV10", "program": "dft", "energy_above_hull_meV_per_atom": 0, "magnetic_order": "none"}, "notes_on_the_results": {"notes": ["The direction of the lowest principal value lies along b.", "The conductivity would be 18% higher without four-phonon scattering, and unchanged in the relaxation-time approximation.", "Our own correction for the longest sound waves, which phono3py's mesh samples poorly, gives 10% of the conductivity.", "The grains' walls are taken to scatter every phonon. The conductivity in grains includes 0.26 W/(m K) of tunnelling, which was calculated again with the walls' scattering added to the modes' widths. The values by axis within one grain include tunnelling.", "Tunnelling isn't calculated again for the mean values without four-phonon scattering and with one isotope of each element, but is held at 0.26 W/(m K).", "By the fitted force constants, the lowest optical mode at Γ is 70 cm⁻¹, with 79% of its kinetic energy on K (49% on K2 and 30% on K1) and 20% on P; and the lowest mode of the waves that double the cell, at q = (0, 0, 1/2), is 47 cm⁻¹, with 65% of its kinetic energy on K (37% on K2 and 28% on K1) and 30% on P. A mode can be low because its atoms are heavy, so these shares needn't show which atom is held most loosely.", "At 300 K its phonons are strongly damped. Heat then also shifts their frequencies, which is left out, and can change the value by a third or more.", "A separate calculation of its harmonic spectrum, by frozen waves, found no imaginary mode at its own wavevectors."]}, "run_times": {"this_property": ["Drawing of randomly displaced supercells: 1 s on 4 vCPUs (AMD EPYC).", "r²SCAN+rVV10 single point, 122 runs: from 6 s (36 atoms, 2×2×2 k-mesh) to 27 s (60 atoms, 12 k-points) on 16 vCPUs (AMD EPYC), summing to 25 min.", "r²SCAN DFPT permittivity and Born charges with their ground state (12 atoms, 45 k-points, further k-points of its own for the field's response): 20 s on 16 vCPUs (AMD EPYC).", "phono3py and FourPhonon, phonon Boltzmann transport with three-phonon scattering and randomly sampled four-phonon processes, after a fit of force constants to given forces (12 atoms, 686 three-phonon q-points): 5.7 min on 16 vCPUs (AMD EPYC).", "Together these used 8.3 vCPU-hours."]}}